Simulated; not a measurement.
{"formula": "Fr2SnAs2S6", "space_group": "P-3m1", "property": "spin–orbit splittings at the band edges", "method": {"name": "r²SCAN with spin–orbit coupling", "program": "dft", "known_error": "In our tests on 11 semiconductors with no atom heavier than tellurium, r²SCAN's split-off energies were typically 5% under the measured ones (in Carrier and Wei, arXiv:cond-mat/0403409), while its gaps are usually too narrow, and its spin splittings have had only one test against measurement (Sakano et al., arXiv:1205.3005)."}, "notes": ["The bands, and so the gap, were made self-consistent with spin–orbit coupling, with no atom moved.", "The crystal has an inversion, which with time reversal keeps every level twofold, so no band's spins are split.", "Coordinates of k are in the reciprocal axes of the conventional cell.", "The remaining notes are on the crystal's structure and ground state.", "Nearly all the compounds of Fr from which the hull is built are copies of like elements' compounds, so a missing competing phase is likelier than usual."], "caution": "The crystal's structure or ground state is in some doubt; see the notes after the results.", "structure": {"cell": {"a": 6.795, "c": 7.975}, "sites": [["Fr", "2d", "1/3", "2/3", 0.3933], ["Sn", "1a", 0, 0, 0], ["As", "2d", "1/3", "2/3", 0.932], ["S", "6i", 0.1677, 0.8323, 0.7912]], "relaxed_in": "r²SCAN+rVV10", "starting_structure": "a guess, made by putting other elements into another crystal's structure, with its cell estimated from like compounds, by learned potentials and a fit to DFT's volumes"}, "values": {"r²SCAN_gap_without_the_coupling_eV": 0.62, "r²SCAN_gap_with_the_coupling_eV": 0.63, "valence_top_at": "Γ", "conduction_bottom_at": "near k = (0, 0, 0.11)", "valence_spin_splitting_meV": 0, "valence_spin_splitting_coefficient_α_eV_Å": 0, "conduction_spin_splitting_meV": 0, "conduction_spin_splitting_coefficient_α_eV_Å": 0}, "ground_state": {"method": "r²SCAN+rVV10", "program": "dft", "energy_above_hull_meV_per_atom": 0, "magnetic_order": "none"}, "notes_on_the_results": {"notes": ["Without the coupling, neither edge is a threefold level that lies clear of the other bands, so no split-off energy is given.", "The remaining notes are on the crystal's structure and ground state.", "At its size, the gap in r²SCAN+rVV10 is typically 20 to 40% too narrow, by our tests, and can be under half the real one."]}, "run_times": {"this_property": ["r²SCAN single point, 2 runs (11 atoms): 7 s (36 k-points) and 28 s (144 k-points) on 4 vCPUs (Intel Xeon).", "r²SCAN single point with band energies (11 atoms, 100 k-points, bands at 78 k-points): 7 s on 16 vCPUs (AMD EPYC).", "r²SCAN single point with band energies (11 atoms, 100 k-points, bands at 14 k-points): 29 s on 4 vCPUs (Intel Xeon).", "r²SCAN+SOC single point with band energies (11 atoms, 4×4×4 k-mesh, with a search for the band edges over many further k-points): 86 s on 16 vCPUs (AMD EPYC).", "Together these used 29 vCPU-minutes."]}}